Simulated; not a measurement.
{"subject": "Segregation of As in place of Si, at charge +1, to the Σ9 (221)[1-10] symmetric tilt boundary of Si (diamond)", "series": ["Guests in place of Si at the Σ9 (221)[1-10] symmetric tilt boundary of Si (diamond), in which the guest or its charge changes", "As in place of Si, at charge +1, at the grain boundaries of Si (diamond), in which the boundary changes"], "method": "Plane-wave PAW r²SCAN, at a cutoff of 390 eV, with no spin–orbit coupling, zero-point energy or entropy. The periodic cell has 204 sites and one guest for every 1.33 nm² of the boundary, 11.5 Å from its images. Its size is fixed, and its second boundary is 15.5 Å away. The learned potential PET-MAD proposed forms at the boundary from 48 starts, and another from 90 more. r²SCAN relaxed 9 of those forms, mostly the likeliest to be lowest, and then 9 distortions of its lowest. The perfect crystal, in a cell of 216 sites, was searched likewise. Throughout, the perfect crystal included, the guest replaces one Si atom. It may prefer another sort of site, which isn't compared here. A guest beside a vacancy wasn't tried, and a large one may lie lower there. Relaxations ran to 0.015 eV/Å, looser than the program's default, on 4 k-points with a Gaussian smearing of 0.01 eV. Each energy is a single point, with a search for lower electronic states, extrapolated to no smearing. The other cells' meshes are about as dense. The other methods are such single points on r²SCAN's lowest structures, scaled to their own volume of Si: HSE06 (300 eV, lengths × 0.999), DD-PBE0 (300 eV, lengths × 1.0024) and PBEsol (300 eV, lengths × 0.9978). DD-PBE0 is the dielectric-dependent hybrid, with 8.5% of exact exchange, from r²SCAN's ε∞ of the crystal. The hybrids' search is the program's lighter one, without its test of stability. The cell's charge is fixed, on a uniform background. No energy or level is corrected for its images, whose effect only partly cancels between sites, and the boundary has no space charge of its own. Levels are one-electron energies, averaged over the k-points and counted from the perfect crystal's valence edge in the same method. Up to four near the gap are listed, if they lie in it or have a fifth of their weight near the guest. Neighbours are an element's atoms up to 1.25 times as far as its nearest. A Bader charge is left out where the program warned that the basins are ill-defined. A segregation energy is a form's energy less that of the guest's lowest form in the perfect crystal, so a negative one means that the boundary binds it. For that, the perfect crystal's form was copied to places in the middle of a grain of the same cell and relaxed there, and their mean is the zero. The other methods take one copy, and are corrected by how far that lies from the mean in r²SCAN. Whether the guest would dissolve or precipitate isn't tested.", "known_errors": "In our tests on 11 cases in semiconductors, twice the area moved the lowest segregation energy by 0.02 eV on average (5% of the mean size, and at most 0.15 eV). Harder searches on other potentials found a form over 0.05 eV lower, in the bulk or at the boundary, in none of 20 random cases.", "lab_check": "Too few measurements could be compared to pass or fail our segregation energies in semiconductors. The mean error of r²SCAN was 0.62 eV for 3 enthalpies in polycrystalline Si (52% of their size, with all of ours too weakly bound). The median of three of our higher-energy boundaries stood for a polycrystal.", "clean_boundary": {"method": "r²SCAN", "crystal": "diamond", "sigma": 9, "disorientation_deg": 38.94, "energy_J_m2": 0.226, "excess_volume_A": 0.08, "roomiest_hole_radius_A": 2.63, "roomiest_hole_radius_in_the_bulk_A": 2.36, "repeat_in_coincidence_cells": 1, "found_by": "A search of 747 trials on interatomic potentials, ranked by the learned PET-MAD, varied the grains' slide, the boundary's number of atoms and its repeat, at the crystal's composition. r²SCAN relaxed the lowest candidates, and this is the lowest of those that ended soundly, or the simplest that ties with it."}, "gap_of_the_perfect_crystal_eV": {"r²SCAN": 0.77, "HSE06": 1.13, "DD-PBE0": 0.99, "PBEsol": 0.47}, "in_the_perfect_crystal": [{"form": "in place of Si", "r²SCAN": {"site_without_the_guest": {"neighbours": "4 Si at a mean 2.36 Å", "Voronoi_volume_A3": 20.2}, "guest_to_neighbours_A": {"Si": [2.42, 2.42, 2.42, 2.42]}, "guest_Voronoi_volume_A3": 21.5, "largest_move_of_the_host_A": 0.07, "guest_Bader_charge_e": -1.21, "levels": []}}], "in_a_grains_middle": [{"form": "in place of Si", "r²SCAN": {"site_without_the_guest": {"neighbours": "4 Si at a mean 2.36 Å", "Voronoi_volume_A3": 20.3}, "guest_to_neighbours_A": {"Si": [2.43, 2.43, 2.43, 2.43]}, "guest_Voronoi_volume_A3": 21.7, "largest_move_of_the_host_A": 0.07, "guest_Bader_charge_e": -1.17, "levels": [], "copies_from_their_mean_eV": [-0.03, -0.03, 0.01, 0.01, 0.01, 0.01]}, "HSE06": {"levels": []}}], "at_the_boundary": [{"form": "in place of Si, 2.7 Å from the plane (the tightest site)", "such_places_per_nm2": 4.5, "r²SCAN": {"site_without_the_guest": {"neighbours": "4 Si at a mean 2.34 Å", "Voronoi_volume_A3": 19.4}, "guest_to_neighbours_A": {"Si": [2.37, 2.39, 2.41, 2.41]}, "guest_Voronoi_volume_A3": 20.5, "largest_move_of_the_host_A": 0.07, "guest_Bader_charge_e": -1.29, "levels": [], "segregation_energy_eV": -0.13}, "HSE06": {"levels": []}}, {"form": "in place of Si, 2.1 Å from the plane (the roomiest site)", "such_places_per_nm2": 4.5, "r²SCAN": {"site_without_the_guest": {"neighbours": "4 Si at a mean 2.36 Å", "Voronoi_volume_A3": 21.4}, "guest_to_neighbours_A": {"Si": [2.41, 2.41, 2.43, 2.46]}, "guest_Voronoi_volume_A3": 22.8, "largest_move_of_the_host_A": 0.08, "levels": [], "segregation_energy_eV": -0.1}}, {"form": "in place of Si, 0.3 Å from the plane", "such_places_per_nm2": 4.5, "r²SCAN": {"site_without_the_guest": {"neighbours": "4 Si at a mean 2.36 Å", "Voronoi_volume_A3": 20.3}, "guest_to_neighbours_A": {"Si": [2.38, 2.43, 2.43, 2.46]}, "guest_Voronoi_volume_A3": 21.6, "largest_move_of_the_host_A": 0.08, "guest_Bader_charge_e": -1.17, "levels": [], "segregation_energy_eV": -0.08}}, {"form": "in place of Si, 1.2 Å from the plane", "such_places_per_nm2": 4.5, "r²SCAN": {"site_without_the_guest": {"neighbours": "4 Si at a mean 2.34 Å", "Voronoi_volume_A3": 20.2}, "guest_to_neighbours_A": {"Si": [2.39, 2.4, 2.4, 2.42]}, "guest_Voronoi_volume_A3": 21.5, "largest_move_of_the_host_A": 0.08, "levels": [], "segregation_energy_eV": -0.07}}, {"form": "in place of Si, 0.7 Å from the plane", "such_places_per_nm2": 4.5, "r²SCAN": {"site_without_the_guest": {"neighbours": "4 Si at a mean 2.36 Å", "Voronoi_volume_A3": 20.8}, "guest_to_neighbours_A": {"Si": [2.41, 2.43, 2.43, 2.43]}, "guest_Voronoi_volume_A3": 22.2, "largest_move_of_the_host_A": 0.07, "guest_Bader_charge_e": -1.17, "levels": [], "segregation_energy_eV": -0.05}}, {"form": "in place of Si, 1.6 Å from the plane", "such_places_per_nm2": 4.5, "r²SCAN": {"site_without_the_guest": {"neighbours": "4 Si at a mean 2.34 Å", "Voronoi_volume_A3": 20.0}, "guest_to_neighbours_A": {"Si": [2.38, 2.4, 2.4, 2.43]}, "guest_Voronoi_volume_A3": 21.3, "largest_move_of_the_host_A": 0.07, "guest_Bader_charge_e": -1.28, "levels": [], "segregation_energy_eV": 0.0}}], "lowest_form": {"segregation_energy_eV": {"r²SCAN": -0.13, "HSE06": -0.14, "DD-PBE0": -0.12, "PBEsol": -0.12}, "agreement": "The methods agree on the sign. In r²SCAN, HSE06, DD-PBE0 and PBEsol the boundary binds the guest. They span 0.02 eV, or 14% of the largest."}, "structure": {"about": "The lowest form at the boundary, relaxed in r²SCAN, in Å, from the guest outwards. The boundary is normal to z.", "cell": [[11.549, 0.0, 0.0], [0.0, 11.549, 0.0], [0.0, 0.0, 31.003]], "atoms": "As 0.00 0.00 0.00; Si 0.00 0.68 -2.27; Si 0.00 1.86 1.51; Si 1.97 -1.23 0.64; Si -1.97 -1.23 0.64; Si 0.00 0.47 3.41; Si -1.93 -0.83 2.99; Si 1.93 -0.83 2.99; Si 0.00 -1.32 -3.50; Si -1.94 1.95 -2.60; Si 1.94 1.95 -2.60; Si -1.94 3.09 1.05; Si 1.94 3.09 1.05; Si -1.92 -3.22 -0.64; Si 1.92 -3.22 -0.64; Si -3.86 0.01 0.00; Si 3.86 0.01 0.00; Si -1.93 -2.56 -2.93; Si 1.93 -2.56 -2.93; Si -1.92 3.84 -1.19; Si 1.92 3.84 -1.19; Si -3.86 0.65 -2.22; Si 3.86 0.65 -2.22; Si -3.86 1.83 1.48; Si 3.86 1.83 1.48; Si 0.00 -4.52 -0.19; Si -3.86 0.48 3.40; Si 3.86 0.48 3.40; Si 3.85 -1.31 -3.50; Si -3.85 -1.31 -3.50; Si 0.00 5.14 -1.61; Si -1.92 -2.70 4.37; Si 1.92 -2.70 4.37; Si 0.00 -3.95 3.96; Si 0.00 -5.30 2.03; Si 0.00 1.27 5.63; Si 0.00 -0.65 -5.78; Si -1.92 2.57 -4.85; Si 1.92 2.57 -4.85; Si 1.92 4.94 2.46; Si -1.92 4.94 2.46; Si -3.85 -4.51 -0.19; Si 3.85 -4.51 -0.19; Si 5.77 -1.22 0.63; Si 1.93 -4.47 -4.32; Si -1.93 -4.47 -4.32; Si 0.00 3.86 -5.25; Si -1.93 0.64 -6.21; Si 1.93 0.64 -6.21; Si -5.77 -0.84 2.98; Si -3.85 5.14 -1.61; Si 3.85 5.14 -1.61; Si -5.77 1.95 -2.60; Si -5.77 3.09 1.06; Si -5.77 -3.22 -0.63; Si -3.85 -3.95 3.96; Si 3.85 -3.95 3.96; Si -1.93 2.56 6.05; Si 1.93 2.56 6.05; Si -3.85 -5.30 2.03; Si 3.85 -5.30 2.03; Si -1.92 4.57 4.81; Si 1.92 4.57 4.81; Si -3.85 1.26 5.63; Si 3.85 1.26 5.63; Si 0.00 -5.76 -3.88; Si -5.77 -2.56 -2.93; Si -3.85 -0.66 -5.78; Si 3.85 -0.66 -5.78; Si -5.77 3.84 -1.18; Si 0.00 -0.65 7.03; Si -1.93 -1.95 6.61; Si 1.93 -1.95 6.61; Si 3.85 3.85 -5.24; Si -3.85 3.85 -5.24; Si 0.00 -2.56 -7.16; Si -5.77 -2.70 4.37; Si -1.93 -3.82 -6.60; Si 1.93 -3.82 -6.60; Si 0.00 5.77 5.42; Si -3.85 -5.76 -3.88; Si 3.85 -5.76 -3.88; Si -5.77 2.57 -4.85; Si -5.77 4.94 2.45; Si -3.85 -0.65 7.03; Si 3.85 -0.65 7.03; Si 5.77 -4.47 -4.32; Si -5.77 0.64 -6.21; Si 3.85 -2.56 -7.16; Si -3.85 -2.56 -7.16; Si 0.00 4.49 -7.49; Si -5.77 2.56 6.05; Si -5.77 4.57 4.81; Si -1.92 1.29 -8.49; Si 1.92 1.29 -8.49; Si -3.85 5.77 5.42; Si 3.85 5.77 5.42; Si -5.77 -1.95 6.61; Si 1.93 -3.84 8.02; Si -1.92 -3.84 8.02; Si 1.92 3.21 8.35; Si -1.92 3.21 8.35; Si 0.00 -5.12 7.64; Si 0.00 2.60 -8.90; Si 0.00 0.01 9.30; Si 3.85 4.48 -7.49; Si -3.85 4.48 -7.49; Si -5.77 -3.82 -6.60; Si 0.00 -1.91 -9.46; Si -1.93 5.77 -7.88; Si 1.92 5.77 -7.88; Si -3.85 -5.12 7.64; Si 3.85 -5.12 7.64; Si 0.00 4.47 8.91; Si -1.93 1.31 9.74; Si 1.93 1.31 9.74; Si -3.85 2.60 -8.90; Si 3.85 2.60 -8.90; Si -3.85 0.01 9.30; Si 3.85 0.01 9.30; Si 1.92 -0.62 -9.89; Si -1.93 -0.62 -9.89; Si -5.77 1.29 -8.49; Si 3.85 -1.91 -9.47; Si -3.85 -1.91 -9.47; Si -5.77 -3.84 8.02; Si -5.77 3.21 8.35; Si -3.85 4.47 8.91; Si 3.85 4.47 8.91; Si 0.00 -1.92 10.66; Si 1.93 -3.20 10.27; Si -1.92 -3.20 10.27; Si 5.77 5.77 -7.87; Si 0.00 -3.92 -10.70; Si -5.77 1.31 9.74; Si 5.77 -0.62 -9.89; Si 1.92 -5.12 -10.10; Si -1.92 -5.12 -10.10; Si -3.85 -1.92 10.66; Si 3.85 -1.92 10.66; Si 0.00 3.34 -11.14; Si -3.85 -3.92 -10.70; Si 3.85 -3.92 -10.70; Si -5.77 -3.21 10.27; Si -3.85 3.34 -11.14; Si 3.85 3.34 -11.14; Si 1.92 0.17 -12.11; Si -1.92 0.17 -12.11; Si 0.00 5.12 11.19; Si -1.92 1.96 12.02; Si 1.92 1.96 12.02; Si 1.92 4.60 -11.55; Si -1.92 4.60 -11.55; Si 0.00 1.48 -12.53; Si -5.77 -5.12 -10.09; Si 1.92 -5.14 11.63; Si -1.92 -5.14 11.63; Si -3.85 5.11 11.19; Si 3.85 5.11 11.19; Si 0.00 -1.29 12.91; Si 0.00 3.21 12.58; Si 3.85 1.48 -12.53; Si -3.85 1.48 -12.53; Si -5.77 0.17 -12.11; Si 1.92 -0.01 13.29; Si -1.92 -0.01 13.29; Si -5.77 1.96 12.02; Si -3.85 -1.29 12.91; Si 3.85 -1.29 12.91; Si -3.85 3.21 12.58; Si 3.85 3.21 12.58; Si 5.77 4.60 -11.55; Si 0.00 -4.29 -13.06; Si -5.77 -5.14 11.63; Si -1.92 -1.18 -14.03; Si 1.92 -1.18 -14.03; Si 3.85 -4.29 -13.06; Si -3.85 -4.29 -13.06; Si -5.77 -0.01 13.29; Si 0.00 -2.44 -14.44; Si 0.00 -3.18 14.32; Si -1.92 -5.60 -13.47; Si 1.92 -5.60 -13.47; Si 1.92 -4.48 13.90; Si -1.93 -4.48 13.90; Si 0.00 1.86 -14.89; Si -3.85 -2.44 -14.44; Si 3.85 -2.44 -14.44; Si 3.85 -3.18 14.32; Si -3.85 -3.18 14.32; Si -5.77 -1.18 -14.03; Si 0.00 3.86 14.88; Si 3.85 1.86 -14.89; Si -3.85 1.86 -14.89; Si -1.93 0.65 -15.49; Si 1.92 0.65 -15.49; Si 5.77 -5.60 -13.47; Si 5.77 -4.48 13.90; Si -3.85 3.86 14.88; Si 3.85 3.86 14.88; Si 1.92 5.16 15.30; Si -1.92 5.16 15.31; Si 5.77 0.65 -15.49; Si -5.77 5.16 15.31"}, "run_times": ["relaxations with the learned potential PET-MAD, which propose the guest's sites, 2 runs (204 to 216 atoms): 64 to 121 s each on 16 vCPUs (AMD EPYC).", "r²SCAN relaxation, 31 runs (204 to 216 atoms): 84 to 944 s each on 8 vCPUs (AMD EPYC, AMD EPYC 9755, Intel Xeon).", "drawing starts for a learned potential, 2 runs (204 to 216 atoms): 3 to 4 s each on 4 vCPUs (AMD EPYC).", "relaxations with a learned potential, and not DFT, 2 runs (204 to 216 atoms): 2 to 6 s each on one shared H100.", "r²SCAN single point, with a search for lower electronic states, in the DFT code, 2 runs (216 atoms): 13 to 22 s each on one H200.", "r²SCAN single point, with a search for lower electronic states, in the DFT code, 13 runs (204 atoms): 254 to 1,355 s each on 16 vCPUs (AMD EPYC, AMD EPYC 9755, Intel Xeon, Intel Xeon 6975P-C).", "r²SCAN band edges of the perfect crystal (2 atoms): 3 s on 16 vCPUs (AMD EPYC).", "HSE06 stresses of the perfect crystal, for its lattice, in the DFT code (2 atoms): 7 s on 16 vCPUs (AMD EPYC).", "HSE06 single point, with a search for lower electronic states, in the DFT code, 3 runs (204 atoms): 25 to 28 s each on one H100.", "HSE06 band edges of the perfect crystal (2 atoms): 5 s on 16 vCPUs (AMD EPYC).", "r²SCAN electronic permittivity of the perfect crystal (2 atoms): 3 s on 16 vCPUs (AMD EPYC).", "DD-PBE0 stresses of the perfect crystal, for its lattice, in the DFT code (2 atoms): 12 s on 16 vCPUs (AMD EPYC).", "DD-PBE0 single point, with a search for lower electronic states, in the DFT code, 3 runs (204 atoms): 25 to 30 s each on one H100.", "DD-PBE0 band edges of the perfect crystal (2 atoms): 5 s on 16 vCPUs (AMD EPYC).", "PBEsol stresses of the perfect crystal, for its lattice, in the DFT code (2 atoms): 3 s on 16 vCPUs (AMD EPYC).", "PBEsol single point, with a search for lower electronic states, in the DFT code, 3 runs (204 atoms): 275 to 1,398 s each on 8 vCPUs (AMD EPYC, Intel Xeon).", "PBEsol band edges of the perfect crystal (2 atoms): 3 s on 16 vCPUs (AMD EPYC)."]}